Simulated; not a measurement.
{"formula": "GeSi2As4", "space_group": "I-42m", "property": "orbital make-up of the electronic states", "method": {"name": "r²SCAN, with Löwdin's projections of the states", "program": "our DFT code", "known_error": "In our tests on 61 crystals, our DFT code and VASP agreed within 0.05 eV on a centre and 1 point on a share nine times in ten, but another choice of orbitals often changes a share by 10 to 60% of itself, and typically moves a centre by 0.1 eV, or by 0.3 for an early metal's d and 0.7 for a metal's p."}, "notes": ["Our DFT code projects the states on free atoms' orbitals, made orthogonal by Löwdin's method, and our own script averages over energy, so counts and shares are approximate.", "A shell's centre is the mean energy of the middle 80% of its filled states, over all its element's atoms, and its marks are the means around their 10% and 90% points. Its count includes its share of the bonds, so a formally empty shell has one too.", "Energies are from the valence-band top, and states are counted down to −17 eV. A shell may have gaps between its marks, so its centre is a mean and needn't be a level. Weight in a distant band can pull a mark far out, and the centre too.", "The shares of the highest filled and the lowest empty state are means over any states that are degenerate with them. Those within 0.3 eV can differ, since a flatter band nearby can outweigh that state.", "The rest of the states lies in shells that aren't named, such as most elements' outer s, or in no orbital, as between the atoms."], "caution": "The crystal's structure or ground state is in some doubt; see the notes after the results.", "values": {"filled_shells": {"Ge 4s": {"electrons_per_atom": 1.4, "centre_eV": -9.54, "lower_mark_eV": -13.4, "upper_mark_eV": -5.2}, "Ge 4p": {"electrons_per_atom": 2.5, "centre_eV": null, "lower_mark_eV": null, "upper_mark_eV": -1.5}, "Si 3p": {"electrons_per_atom": 2.5, "centre_eV": null, "lower_mark_eV": null, "upper_mark_eV": -2.0}, "As 4s": {"electrons_per_atom": 1.7, "centre_eV": -10.95, "lower_mark_eV": -13.3, "upper_mark_eV": -3.8}, "As 4p": {"electrons_per_atom": 3.5, "centre_eV": -3.6, "lower_mark_eV": -7.9, "upper_mark_eV": -1.0}}, "shares_within_0.3_eV_of_the_valence_band_top_percent": {"As 4p": 77, "As 4s": 7, "Si 3p": 7, "Ge 4p": 5, "the rest": 4}, "shares_within_0.3_eV_of_the_conduction_band_bottom_percent": {"As 4p": 49, "Ge 4s": 22, "Si 3p": 13, "Ge 4p": 3, "As 4s": 2, "the rest": 11}, "shares_of_the_highest_filled_state_percent": {"As 4p": 82, "As 4s": 6, "Si 3p": 5, "Ge 4p": 3, "the rest": 4}, "shares_of_the_lowest_empty_state_percent": {"As 4p": 50, "Ge 4s": 27, "Si 3p": 14, "As 4s": 2, "the rest": 8}}, "structure": {"cell": {"a": 5.351, "c": 10.92}, "sites": [["Ge", "2a", 0, 0, 0], ["Si", "4d", 0, 0.5, 0.25], ["As", "8i", 0.2219, 0.2219, 0.3837]], "relaxed_in": "r²SCAN", "starting_structure": "a calculated one from the Alexandria database"}, "ground_state": {"method": "r²SCAN", "program": "our DFT code", "energy_above_hull_meV_per_atom": 70, "magnetic_order": "none"}, "notes_on_the_results": {"notes": ["Part of Ge 4p lies far down, among the s bands, which pull its lower mark down to −12.0 eV, and can pull its centre too, which comes out at −4.76 eV, so neither is given as a value.", "Part of Si 3p lies far down, among the s bands, which pull its lower mark down to −12.0 eV, and can pull its centre too, which comes out at −5.12 eV, so neither is given as a value.", "The remaining notes are on the crystal's structure and ground state.", "In r²SCAN, a gap as narrow as this crystal's is often half the real one, or less."]}, "run_times": {"this_property": ["Our DFT code, r²SCAN single point with density of states (7 atoms, 6×6×6 k-mesh, 12×12×12 k-mesh for the density of states): 11 s on 16 vCPUs (AMD EPYC)."]}}